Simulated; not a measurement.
{"step": "H in a bond of the channel → H on the interface's O, in a cell of charge +1", "site": "one of the stack's own O atoms", "place": "0.3 Å into the amorphous HfO₂ from interface 1, the upper (001) face of Si under HfO₂", "stack": "HfO₂ on Si(001)", "series": ["a proton that crosses the interface in a stack of HfO₂ on Si(001)"], "model": "The clean cell has 237 atoms and is 10.9 × 10.9 Å in the plane. It repeats 17 Å of Si and 14 Å of amorphous HfO₂, with no vacuum. The cell is a periodic stack of 17 Å of Si(001), at its own r²SCAN lattice in the plane, and 14 Å of amorphous HfO₂, of about 10.0 g/cm³. The channel's two faces have 24 Si–O and 4 Si–H bonds, and 2 Si–Si between their own atoms. The film has just enough oxygen to close every shell. The learned potentials NEP89 and PET-MAD melted the film and cooled it over about 160 ps, with restraints that kept the faces' chosen bonds, the layers and a small dipole, and kept it from crystallising. It was chosen from several such quenches for a clean gap and a weak field in the channel, in r²SCAN. r²SCAN made and undid 24 defects in it, to let it settle, and relaxed its atoms and its period. A real interface has many local structures, and this is only one model.", "method": "Plane-wave PAW DFT in our DFT code, with waves that fade out about a cutoff of 510 eV and end at 561, the one k-point (¼, ¼, ¼) and 0.01 eV of Gaussian smearing. A model of springs sketched routes for this step, with its possible partners and the sides from which they meet. A learned potential followed those, and proposed 3 routes. The meta-GGA r²SCAN took a single point at each one's top, and relaxed the ends of each, with all atoms free in a fixed lattice. It ran a climbing-image nudged elastic band of five inner images on 2 of them, and the one with about the lowest top is given, with a preference for the named bonds and for low ends. The screened hybrid HSE06 then relaxed that route's ends and band again. The values in the double range-separated hybrid HISS are single points on HSE06's structures. A charge's periodic images are removed by this study's own solution of Komsa and Pasquarello's model for layered dielectrics. A band edge is the bulk's in the same functional, lined up by the potential in its layer. Every functional's start, top and end were solved with a search for lower electronic states. This is one step at one site of one model, and another mechanism can be lower. The energies have no vibrations, tunnelling or temperature.", "known_errors": "Against 10 measured activation energies of H₂'s reaction with dangling bonds and of the H's loss, with zero-point terms, HSE06 was 0.35 eV off on average (16% of their size). That missed our marks, but beat predicting no change between like cases. The others' mean misses were: HISS 0.36 eV (17%), r²SCAN 0.39 eV (18%). At the Si and Ge of a channel, its barriers counted from H₂ in the gas were on average 0.33 eV too low (21%), and its energies to free an H atom 0.48 eV too high (18%). Some of the measured barriers count from H₂ dissolved in the oxide, which could move that first error by 0.1 eV (6%) either way. Those are all in Si, SiGe, SiC or SiO₂, and no other material's, passivant's or step's energy was checked. In 162 cases drawn at random, a wider search from another seed found a top over 0.1 eV lower in r²SCAN for 11, by up to 1.05 eV (65% of its barrier). In 124 cases, VASP's r²SCAN barrier on the same structures differed by 0.01 eV on average (0.9%).", "notes": ["In HSE06 the path passes a well of at least 0.45 eV, so it is more than one step, and only one of its tops was climbed.", "In r²SCAN the path passes a well of at least 0.24 eV, so it is more than one step, and only one of its tops was climbed."], "conventions": "The reaction energy is the end's less the start's. Each is this route's own local minimum, with the reactants or the products side by side, and their lowest form can lie well under it. Atoms keep their numbers in the clean stack, but for added ones and the site's own H, which follow those, and z runs across the layers. Each near atom is given in one periodic image, so a bond may cross the cell's edge. An IAO charge is an atom's charge in our DFT code's intrinsic atomic orbitals. This thin cell's gap is wider than the bulk's, so it can hold a carrier on atoms that it would leave in a thick layer.", "bonds_in_HSE06": {"broken": ["Si92–H238", "Si103–H238", "Hf166–O177"], "formed": ["Si92–Si103", "O105–H238"]}, "barrier_eV": {"HSE06": 1.83, "HISS": 2.08, "r²SCAN": 1.85}, "reverse_barrier_eV": {"HSE06": 1.24, "HISS": 1.41, "r²SCAN": 1.14}, "reaction_energy_eV": {"HSE06": 0.59, "HISS": 0.67, "r²SCAN": 0.71}, "agreement_of_the_functionals": {"spread_of_the_barrier": "0.25 eV, or 14% of HSE06's barrier", "all_give_the_reaction_energy_one_sign": true}, "paths": {"HSE06": {"distance_along_it_angstrom": [0.0, 1.4, 2.62, 3.26, 4.54, 6.95, 7.17], "uncorrected_energy_eV": [0.0, 0.9, 0.45, 0.53, 1.83, 0.61, 0.6], "lengths_angstrom": {"Si92–Si103": [3.21, 2.88, 2.44, 2.43, 2.41, 2.39, 2.39], "Si92–H238": [1.61, 1.52, 1.61, 1.61, 1.89, 3.39, 3.49], "Si103–H238": [1.68, 1.99, 2.91, 2.71, 2.15, 2.34, 2.36], "O105–H238": [2.55, 2.4, 3.22, 2.87, 1.38, 0.98, 0.98], "Hf166–O177": [2.25, 2.3, 2.29, 2.78, 2.94, 3.0, 3.01]}}, "r²SCAN": {"distance_along_it_angstrom": [0.0, 1.22, 2.49, 3.84, 4.72, 5.89, 6.84], "uncorrected_energy_eV": [0.0, 0.68, 0.44, 1.85, 1.25, 0.82, 0.72], "lengths_angstrom": {"Si92–Si103": [3.21, 2.99, 2.43, 2.43, 2.44, 2.41, 2.4], "Si92–H238": [1.61, 1.54, 1.61, 1.9, 2.33, 3.03, 3.5], "Si103–H238": [1.66, 1.85, 2.76, 2.13, 2.18, 2.31, 2.37], "O105–H238": [2.55, 2.37, 2.96, 1.36, 0.98, 0.98, 0.99], "Hf166–O177": [2.27, 2.29, 2.31, 2.36, 2.38, 2.38, 2.98]}}}, "hydrogen's_vibrations_in_r²SCAN": {"moving_atoms_with_all_others_held": ["H238"], "harmonic_modes_per_cm": {"start": [622, 750, 1772], "top": ["1275i", 809, 915], "end": [640, 1121, 3302]}, "zero_point_energy_to_add_eV": {"barrier": {"H": -0.088, "D": -0.062}, "reverse_barrier": {"H": -0.207, "D": -0.146}, "reaction_energy": {"H": 0.119, "D": 0.084}}}, "rates": {"about": "Estimates as (kT/h) exp(−barrier/kT), with any zero-point term above, and with no entropy or tunnelling. They are for atoms that already lie as at that end, so the supply of a reactant isn't in them. A barrier under 0.15 eV has none, nor has a path with no top between its ends, or an end that is held or that lies over a dip. The isotope ratio is from the harmonic partition functions of the modes above. An error of 0.1 eV is a factor of 18 at 125 °C, and of 6 at 400 °C.", "forward at 125 °C": {"log10_per_second": {"HSE06": -9.1, "HISS": -12.3, "r²SCAN": -9.4}, "spread_in_decades": 3.2, "rate_over_that_with_D_for_every_moving_H": 2.3}, "forward at 400 °C": {"log10_per_second": {"HSE06": 0.1, "HISS": -1.8, "r²SCAN": 0.0}, "spread_in_decades": 1.9, "rate_over_that_with_D_for_every_moving_H": 1.7}, "reverse at 125 °C": {"log10_per_second": {"HSE06": -0.2, "HISS": -2.3, "r²SCAN": 1.1}, "spread_in_decades": 3.4, "rate_over_that_with_D_for_every_moving_H": 5.9}, "reverse at 400 °C": {"log10_per_second": {"HSE06": 5.4, "HISS": 4.1, "r²SCAN": 6.2}, "spread_in_decades": 2.1, "rate_over_that_with_D_for_every_moving_H": 2.9}}, "electrons_in_HSE06": {"gap of Si, eV": 1.13, "start": {"iao_charges": {"H238": -0.17, "Si92": 0.2, "Si103": 1.27, "O105": -0.89}, "localised orbitals over the valence edge of Si": [{"eV": 1.23, "spin": "both", "filling": 0.0, "largest_shares": {"Si92": 0.1, "H238": 0.06, "Si103": 0.05, "Si84": 0.04}}]}, "top": {"iao_charges": {"H238": 0.23, "Si92": -0.06, "Si103": 1.04, "O105": -0.83}}, "end": {"iao_charges": {"H238": 0.41, "Si92": -0.09, "Si103": 0.98, "O105": -0.73}}}, "ends_in_HSE06": {"start": [{"atom": "H238", "bonds_angstrom": {"Si92": 1.608, "Si103": 1.677}, "bond_angles_degrees": [155.7]}, {"atom": "Si92", "bonds_angstrom": {"H238": 1.608, "Si84": 2.343, "Si100": 2.343, "Si87": 2.359}, "bond_angles_degrees": [98.8, 100.5, 104.3, 111.0, 112.0, 129.7]}, {"atom": "Si103", "bonds_angstrom": {"O114": 1.588, "O105": 1.636, "H238": 1.677, "Si93": 2.351}, "bond_angles_degrees": [100.6, 101.6, 103.2, 109.1, 110.8, 127.4]}, {"atom": "O105", "bonds_angstrom": {"Si103": 1.636, "Si98": 1.69}, "bond_angles_degrees": [146.4]}], "end": [{"atom": "H238", "bonds_angstrom": {"O105": 0.98}}, {"atom": "Si92", "bonds_angstrom": {"Si100": 2.361, "Si84": 2.379, "Si87": 2.379, "Si103": 2.393}, "bond_angles_degrees": [94.1, 104.3, 108.9, 110.5, 114.2, 122.0]}, {"atom": "Si103", "bonds_angstrom": {"O114": 1.615, "O105": 1.852, "Si92": 2.393, "Si93": 2.404}, "bond_angles_degrees": [98.7, 99.0, 103.1, 106.6, 120.0, 124.0]}, {"atom": "O105", "bonds_angstrom": {"H238": 0.98, "Si98": 1.83, "Si103": 1.852}, "bond_angles_degrees": [106.5, 109.1, 139.4]}]}, "near_atoms_in_HSE06_angstrom": {"start": {"H238": [1.18, 1.14, 0.59], "O105": [0.59, -1.1, 1.67], "Si92": [0.28, 1.85, -0.53], "Si84": [-0.86, 0.29, -1.85], "Si103": [1.9, -0.16, 1.39], "Si98": [-0.55, -2.15, 1.0], "Si89": [-2.14, -0.97, -0.34], "Si100": [-1.52, 2.58, 0.78], "Si99": [-3.12, 0.79, 0.88], "Si93": [3.19, -1.11, -0.33], "O114": [2.43, 0.5, 2.74], "O109": [-1.14, -2.8, 2.36], "Si90": [0.51, -3.79, -0.32], "H111": [-1.08, 2.96, 2.14], "Si87": [1.81, 3.09, -1.82], "Si75": [-2.25, 1.71, -3.16], "O110": [-3.44, 0.33, 2.39], "O115": [3.5, 2.59, 1.53], "O192": [0.51, 2.81, 3.75], "O144": [-0.9, -0.51, 4.69], "Hf138": [0.56, -1.91, 4.5], "O177": [2.58, -2.08, 4.27], "Hf154": [2.58, 2.98, 3.29], "Si102": [4.25, -2.8, 0.91], "O214": [1.43, -0.03, 5.28], "Hf182": [-0.06, 1.54, 5.35], "Hf163": [3.46, -0.14, 4.69], "Hf166": [2.85, -4.2, 4.98]}, "top, those over 0.1 Å from the start": {"H238": [0.0, 0.0, 0.0], "O105": [0.35, -0.72, 1.13], "Si92": [0.53, 1.79, -0.25], "Si84": [-0.83, 0.26, -1.72], "Si103": [1.77, 0.29, 1.17], "Si89": [-2.26, -1.06, -0.35], "Si93": [3.19, -1.03, -0.24], "O114": [2.16, 0.76, 2.67], "O109": [-0.92, -2.65, 2.49], "H111": [-1.22, 2.93, 2.19], "O177": [2.53, -1.81, 3.93], "Hf166": [2.94, -4.49, 5.06]}, "end, those over 0.1 Å from the start": {"H238": [-0.2, -0.46, 2.34], "O105": [0.34, -0.87, 1.63], "Si92": [0.43, 1.71, -0.32], "Si103": [1.69, 0.3, 1.15], "Si98": [-0.68, -2.19, 0.88], "Si89": [-2.21, -0.96, -0.42], "Si93": [3.11, -1.04, -0.24], "O114": [2.1, 0.83, 2.62], "H111": [-1.21, 2.96, 2.18], "O144": [-0.79, -0.56, 4.58], "Hf138": [0.74, -1.93, 4.58], "O177": [2.59, -1.77, 3.93], "O214": [1.47, -0.02, 5.39], "Hf166": [2.97, -4.53, 5.05]}}, "other_routes_in_r²SCAN": ["Its top lies 0.02 eV over the given one's, and in it O105–H238 doesn't change as named."], "run_times": ["r²SCAN relaxation in our DFT code (237 atoms): 120 s on 16 vCPUs (AMD EPYC).", "r²SCAN single point with a search for lower states in our DFT code, 4 runs (237 to 238 atoms): 243 to 1,163 s each on 16 vCPUs (AMD EPYC, Intel Xeon).", "sketches of the reaction's routes from a model of springs: 5 s on 2 vCPUs (AMD EPYC).", "searches for saddles and their ends with a learned potential, and not DFT (238 atoms): 10 s on one shared H100.", "r²SCAN single point in our DFT code, 3 runs (238 atoms): 83 to 134 s each on 16 vCPUs (Intel Xeon, Intel Xeon 6975P-C).", "r²SCAN relaxation of a reaction's end in our DFT code, 6 runs (238 atoms): 178 to 388 s each on 16 vCPUs (AMD EPYC, Intel Xeon).", "r²SCAN elastic band in our DFT code, 2 runs (238 atoms): 2,238 to 2,501 s each on 16 vCPUs (Intel Xeon).", "HSE06 relaxation in our DFT code (237 atoms): 712 s on 16 vCPUs (AMD EPYC).", "HSE06 single point with a search for lower states in our DFT code (237 atoms): 1,194 s on 32 vCPUs (AMD EPYC).", "HSE06 relaxation of a reaction's end in our DFT code, 2 runs (238 atoms): 749 to 758 s each on 16 vCPUs (AMD EPYC, Intel Xeon).", "HSE06 elastic band in our DFT code (238 atoms): 157 s on one H100.", "HSE06 single point with a search for lower states in our DFT code, 3 runs (238 atoms): 62 to 65 s each on one H100.", "HISS single point with a search for lower states in our DFT code, 3 runs (238 atoms): 78 to 81 s each on one H100.", "HISS single point with a search for lower states in our DFT code (237 atoms): 1,365 s on 32 vCPUs (AMD EPYC).", "r²SCAN displacements of hydrogen in our DFT code, 3 runs (238 atoms): 227 to 656 s each on 16 vCPUs (AMD EPYC, Intel Xeon)."]}